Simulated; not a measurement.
{"formula": "C22H34Cu2I2O4S4", "space_group": "C2/m", "property": "point defect", "of": {"defect": "H vacancy", "site_is_one_of": [["H", "4g", 0, 0.3685, 0], ["H", "8j", 0.0825, 0.1491, 0.1324], ["H", "8j", 0.0846, 0.3668, 0.7806], ["H", "8j", 0.102, 0.4439, 0.6772], ["H", "8j", 0.0769, 0.1559, 0.627], ["H", "8j", 0.1932, 0.1954, 0.0208], ["H", "8j", 0.2156, 0.2389, 0.3716], ["H", "8j", 0.159, 0.2628, 0.7567], ["H", "8j", 0.2095, 0.1305, 0.8027]]}, "method": {"name": "DD-RSH-CAM supercell at one k-point, with the atoms held where r²SCAN+rVV10 left them after a search in PBEsol, and corrected for its size", "program": "VASP 6.6.1, with our DFT code for the band gap and the permittivities, and pydefect 0.10.1 for the correction"}, "notes": ["The remaining notes are on the crystal's structure and ground state.", "r²SCAN binds monovalent Cu in halides too weakly against divalent Cu and the metal, by 0.3 to 0.5 eV for each Cu atom in our tests against measurement. So it makes the real CuCl, CuBr and CuI unstable, and halides with less Cu too stable.", "r²SCAN+rVV10 puts Cu's and Ag's filled d levels too high, so such a compound's gap is typically 0.6 to 1.1 eV too narrow, and can close."], "caution": "Some of these results are doubtful; see the notes after them.", "structure": {"cell": {"a": 8.159, "b": 18.673, "c": 9.286, "beta": 106.4}, "sites": [["Cu", "4i", 0.1692, 0, 0.5552], ["H", "4g", 0, 0.3685, 0], ["H", "8j", 0.0825, 0.1491, 0.1324], ["H", "8j", 0.0846, 0.3668, 0.7806], ["H", "8j", 0.102, 0.4439, 0.6772], ["H", "8j", 0.0769, 0.1559, 0.627], ["H", "8j", 0.1932, 0.1954, 0.0208], ["H", "8j", 0.2156, 0.2389, 0.3716], ["H", "8j", 0.159, 0.2628, 0.7567], ["H", "8j", 0.2095, 0.1305, 0.8027], ["C", "4g", 0, 0.4267, 0], ["C", "8j", 0.01, 0.4624, 0.8708], ["C", "8j", 0.0252, 0.418, 0.7414], ["C", "8j", 0.0806, 0.1972, 0.0637], ["C", "8j", 0.2361, 0.265, 0.272], ["C", "8j", 0.2087, 0.1578, 0.6984], ["O", "8j", 0.086, 0.2608, 0.1493], ["S", "8j", 0.1765, 0.3974, 0.4017], ["I", "4i", 0.0266, 0, 0.2598]], "relaxed_in": "r²SCAN+rVV10", "starting_structure": "a measured one from the Crystallography Open Database"}, "values": {"host_band_gap_eV": 5.46, "stable_charges": [1, 0, -1], "transition_levels": [{"charges": "+1/0", "above_valence_band_eV": 1.24, "below_conduction_band_eV": 4.22}, {"charges": "0/-1", "above_valence_band_eV": 4.73, "below_conduction_band_eV": 0.72}]}, "ground_state": {"method": "r²SCAN+rVV10", "program": "our DFT code", "energy_above_hull_meV_per_atom": 147, "magnetic_order": "none"}, "notes_on_the_results": {"notes": ["Charges from +3 to −1 were calculated, in a supercell of 136 atoms whose images lie 10.2 Å apart. There, at one mean-value k-point, away from Γ, VASP relaxed ten defect structures with PBEsol, and then, with r²SCAN+rVV10, the best at each charge that the defect held. A relaxation stops, often at its first step in the second functional, once it is predicted to gain under 4 meV more in the first or 8 meV in the second, and that gain is counted. One that runs out of steps may have up to 50 meV left. The size correction (after Kumagai and Oba) uses a static permittivity of 3.4 to 3.9 by axis. Of the nine sites that H has, only three were calculated.", "VASP then ran DD-RSH-CAM on three of the defect's structures and on the perfect cell, with the atoms held. Those are the states that were stable in r²SCAN or might become so, and the hybrid hasn't tested any other charge. The valence-band top is the perfect cell's highest level, moved by r²SCAN's step from its k-point to the true top, and the gap of 5.5 eV is DD-RSH-CAM's by our DFT code. These values leave out spin–orbit coupling, which narrows the ground state's gap by 0.05 eV. DD-RSH-CAM's share of exact exchange falls from 100% at short range to 31% at long range, which is the inverse of the crystal's electronic permittivity, and is half way between at 0.4 Å. In our tests DD-RSH-CAM gives Cu₂O its measured gap, but makes those of CuCl, CuBr and CuI 0.5 to 0.8 eV too wide.", "As the Fermi level rises through the gap, the defect's charge goes from +1 to 0, then −1. (+1/0) lies 1.24 eV above the valence-band top and 4.22 eV below the conduction-band bottom. (0/−1) lies 4.73 eV above the valence-band top and 0.72 eV below the conduction-band bottom.", "Counting from the valence-band top, the study from r²SCAN+rVV10's energies, in HSE06's gap of 3.6 eV, has (+1/0) at 0.16 eV; (0/−1) at 3.24 eV. That puts (+1/0) 3.43 eV and (0/−1) 0.35 eV below HSE06's conduction-band bottom.", "At a charge of +1, its nearest C (at first 1.10 Å away) moves about 0.4 Å outwards. At a charge of 0, with one unpaired electron and 68% of the atoms' spin on one C, its nearest C (at first 1.10 Å away) moves about 0.1 Å outwards. At a charge of −1, its nearest C (at first 1.10 Å away) moves about 0.15 Å inwards.", "At a charge of +1, DD-RSH-CAM leaves a force of 1.7 eV/Å, net of any in the perfect cell, on an atom, so that state might gain up to some tenths of an eV by relaxing.", "It didn't settle on every site, so a lower one may have been missed.", "In the study in r²SCAN, the last electron at a charge of −1 is bound hardly more deeply, if at all, than one that traps itself in the perfect crystal, which gains 0.48 eV with its self-interaction avoided. So it may belong or pass to the host, and that charge may not be stable."], "on_the_method": {"known_error": "This sort of defect wasn't checked systematically, but donors' levels deeper than 0.1 eV were 0.4 eV from measured ones on average, and anion vacancies' 0.2 eV."}}, "run_times": {"this_property": ["Our DFT code, r²SCAN DFPT permittivity and Born charges with their ground state (68 atoms, 24 k-points, further k-points of its own for the field's response): 50 s on 16 vCPUs (Intel Xeon).", "Our DFT code, RPA@r²SCAN dielectric matrix at one q-point with its ground state (68 atoms, 1 k-point, 2,830 empty bands, 100 eV screening cutoff): 2.9 min on 16 vCPUs (Intel Xeon).", "Our DFT code, DD-RSH-CAM single point (68 atoms, 20 k-points): 3.8 min on 32 vCPUs (AMD EPYC).", "Our DFT code, DD-RSH-CAM's screened stand-in single point with band energies (68 atoms, 20 k-points, bands at 1 k-point): 4.8 min on 32 vCPUs (Intel Xeon).", "Our DFT code, r²SCAN single point, 2 runs (68 atoms): 10 s (20 k-points) and 17 s (60 k-points) on 16 vCPUs (AMD EPYC).", "Our DFT code, r²SCAN single point with band energies, 4 runs (68 atoms): from 12 s (20 k-points, bands at 10 k-points) to 24 s (20 k-points, bands at 31 k-points) on 16 vCPUs, summing to 70 s.", "Our DFT code, HSE06 single point with band energies (68 atoms, 20 k-points, bands at 1 k-point): 4.9 min on 32 vCPUs (Intel Xeon).", "Our DFT code, r²SCAN DFPT Γ-point phonons, permittivity and Born charges with their ground state (68 atoms, 24 k-points, further k-points of its own for the field's response): 6.0 min on 16 vCPUs (Intel Xeon).", "pydefect, finite-size charge corrections, 9 runs: 2 to 3 s each on 4 vCPUs, summing to 20 s.", "Its runs, timed or not, include those on the perfect crystal, and the semilocal search for the defect's structures."]}}